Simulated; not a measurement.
{"formula": "K2NaZn2H5C4O14", "space_group": "P2_1/c", "property": "effective masses", "method": {"name": "r²SCAN+rVV10 without spin–orbit coupling or phonons, as the bare bands' conductivity masses, averaged over each edge's carriers at 300 K", "program": "The DFT code and BoltzTraP2 26.3.1", "known_error": "We have no test on bands as narrow as its holes', whose masses depend strongly on the functional, and whose real carriers often hop as small polarons, while in our tests the electrons' masses of 12 semiconductors were 8% off HSE06's."}, "notes": ["A carrier's mass is the harmonic mean over directions.", "The distance to the next band is the least at one k-point, among the states within 0.1 eV of the edge.", "A density-of-states mass gives the effective density of states at 300 K, and can lie under the conductivity mass where a band isn't parabolic.", "The remaining notes are on the crystal's structure and ground state.", "The gap in r²SCAN+rVV10 is typically 20 to 30% too narrow, by our tests."], "values": {"electron_mass_mₑ": 0.69, "electron_masses_by_direction_mₑ": {"at 8° from the normal to the bc plane": 0.63, "at 8° from c": 0.72, "along b": 0.74}, "electron_density_of_states_mass_mₑ": 0.68, "effective_density_of_conduction_states_at_300_K_per_cm3": 1.4e+19, "conduction_bottom_at": "Γ", "distance_to_the_next_conduction_band_eV": 0.56, "hole_mass_mₑ": 10, "hole_masses_by_direction_mₑ": {"at 3° from the normal to the ab plane": 6.0, "along b": 15, "at 3° from a": 18}, "hole_density_of_states_mass_mₑ": 8.0, "effective_density_of_valence_states_at_300_K_per_cm3": 5.7e+20, "valence_top_at": "Γ", "distance_to_the_next_valence_band_eV": 0.0}, "structure": {"cell": {"a": 5.139, "b": 10.779, "c": 11.408, "beta": 113.76}, "sites": [["K", "4e", 0.0375, 0.1636, 0.5757], ["Na", "2a", 0, 0, 0], ["Zn", "4e", 0.3288, 0.6066, 0.2949], ["H", "2d", 0.5, 0, 0.5], ["H", "4e", 0.0572, 0.6938, 0.6819], ["H", "4e", 0.3804, 0.6616, 0.7301], ["C", "4e", 0.2873, 0.0769, 0.3197], ["C", "4e", 0.4244, 0.1286, 0.933], ["O", "4e", 0.0596, 0.065, 0.3383], ["O", "4e", 0.2093, 0.1705, 0.9482], ["O", "4e", 0.2445, 0.7064, 0.7569], ["O", "4e", 0.2864, 0.1164, 0.2138], ["O", "4e", 0.3317, 0.6209, 0.4705], ["O", "4e", 0.4048, 0.0907, 0.8221], ["O", "4e", 0.4691, 0.5477, 0.0892]], "relaxed_in": "r²SCAN+rVV10", "starting_structure": "a measured one from the Crystallography Open Database"}, "ground_state": {"method": "r²SCAN+rVV10", "program": "dft", "energy_above_hull_meV_per_atom": 0, "magnetic_order": "none"}, "run_times": {"this_property": ["r²SCAN+rVV10 single point with band energies, 5 runs (56 atoms, 20 k-points): from 19 s (bands at 36 k-points) to 2.1 min (bands at 320 k-points) on 16 vCPUs, summing to 5.9 min.", "BoltzTraP2, band interpolation and Boltzmann transport (56 atoms, 8 bands, 455 irreducible k-points): 4 s on 4 vCPUs (Intel Xeon).", "Together these used 95 vCPU-minutes."]}}